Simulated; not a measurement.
{"formula": "ZnPaMo2O8", "space_group": "I-4", "property": "electric field gradients and quadrupole couplings", "method": {"name": "r²SCAN+U (U = 2.7 eV on Mo)", "program": "dft", "known_error": "In our tests on 74 crystals, none a known magnet or with a U, 83 quadrupole couplings lay typically 10% from the measured ones, but small ones can be far off, and in four salts with nearly degenerate d orbitals Fe's Mössbauer splittings were mostly 1.6 to 3 times too large."}, "notes": ["The gradients are for atoms at rest. Vzz is the tensor's principal value of largest size. A coupling is the size of eQVzz/h, for the isotope's tabulated quadrupole moment Q (Stone, IAEA, INDC(NDS)-0833, 2021). A site's number counts its element's sites in the structure's order.", "Spin–orbit coupling is left out, which can move the gradients at and beside Pa. In our tests it moved some heavy elements' by next to nothing, and Bi's in Bi₂Se₃ by over half.", "The gradients are those of the magnetic state, whose order, uneven filling of the orbitals or slight distortion can give a site a gradient or an asymmetry that the structure's symmetry forbids. Where it makes a site's atoms differ, the largest is given. An NQR line leaves out the hyperfine field of that order, which would split it.", "The remaining notes are on the crystal's structure and ground state.", "Few compounds of Pa have been made, so a missing competing phase is likelier than usual.", "The gap in r²SCAN+U may be too narrow, but a U on Mo or W can also open a gap in a crystal that is really a metal.", "r²SCAN+U can choose the wrong magnetic order, or give one to a crystal that really has none."], "caution": "The crystal's structure or ground state is in some doubt; see the notes after the results.", "structure": {"cell": {"a": 5.087, "c": 10.495}, "sites": [["Zn", "2a", 0, 0, 0], ["Pa", "2c", 0, 0.5, 0.25], ["Mo", "2b", 0, 0, 0.5], ["Mo", "2d", 0, 0.5, 0.75], ["O", "8g", 0.2082, 0.2427, 0.8474], ["O", "8g", 0.2128, 0.7641, 0.4072]], "relaxed_in": "r²SCAN+U (U = 2.7 eV on Mo)", "starting_structure": "a calculated one from the Alexandria database"}, "values": {"sites": {"Zn": {"Vzz_1e21_V_per_m2": 0.6, "asymmetry": 0.0, "Vzz_axis": "along c", "isotope": "67Zn", "quadrupole_coupling_size_MHz": 1.76, "highest_NQR_line_MHz": 0.527}, "Pa": {"Vzz_1e21_V_per_m2": null}, "Mo1": {"Vzz_1e21_V_per_m2": -7.49, "asymmetry": 0.0, "isotope": "95Mo", "quadrupole_coupling_size_MHz": 3.98, "highest_NQR_line_MHz": 1.2}, "Mo2": {"Vzz_1e21_V_per_m2": 6.34, "asymmetry": 0.0, "isotope": "95Mo", "quadrupole_coupling_size_MHz": 3.38, "highest_NQR_line_MHz": 1.01}, "O1": {"Vzz_1e21_V_per_m2": 4.14, "asymmetry": 0.46, "isotope": "17O", "quadrupole_coupling_size_MHz": 2.56, "highest_NQR_line_MHz": 0.74}, "O2": {"Vzz_1e21_V_per_m2": 3.78, "asymmetry": 0.68, "isotope": "17O", "quadrupole_coupling_size_MHz": 2.34, "highest_NQR_line_MHz": 0.653}}}, "ground_state": {"method": "r²SCAN+U", "program": "dft", "energy_above_hull_meV_per_atom": 136, "magnetic_order": "ferromagnetic"}, "notes_on_the_results": {"notes": ["In 10²¹ V/m², Vzz comes out as +19.5 (asymmetry 0.00) at Pa. That isn't given as a value, since the f shell may be partly filled, and this calculation can't be relied on for which of its orbitals are filled.", "The remaining notes are on the crystal's structure and ground state.", "The electrons with a U may settle in several states, and this is the lowest that a search found in this cell."]}, "run_times": {"this_property": ["r²SCAN+U single point with electric field gradients (12 atoms, 288 k-points, spin-polarised): 74 s on 4 vCPUs (Intel Xeon)."]}}